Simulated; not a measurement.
{"material": "amorphous Ge₂₆Se₄₀Te₃₄", "nominal_atomic_percent": {"Ge": 26.0, "Se": 40.0, "Te": 34.0}, "how_its_cells_were_made": "A learned potential (a NEP) cooled 6 melts of about 100 atoms (starting temperature 1200 K) at 0.7 K/ps, under 0.3 GPa, and another, PET-MAD, annealed them. VASP, in r²SCAN+rVV10 without spin, then relaxed each glass's atoms and volume at 0 K. The melts were cooled under a load, which was chosen to bring six trial glasses near their measured densities. So fast a quench leaves more disorder than a real glass has, and the composition may really crystallise or unmix.", "cells": 6, "density": {"method": "The volume that VASP's r²SCAN+rVV10 gave after the learned potential's quench.", "known_error": "It was about 4% under the measured density in 32 chalcogenide glasses and films.", "g_per_cm3": 4.77}, "thermal_conductivity": {"method": "Calculated by the harmonic theory of Allen and Feldman, in r²SCAN+rVV10 without spin, by our plane-wave PAW DFT code. That relaxed each cell's atoms again at its volume, to 0.003 eV/Å, and found its force constants by perturbation theory, at 300 eV and Γ. They were interpolated to 4×4×4 wavevectors, with the long-ranged forces of the Born charges. Those forces are left out in cells 1, 2 and 3, where the filled and empty levels at that k-point, which may be a defect's, lie within 0.5 eV, and the levels there are smeared by 0.05 eV. A mode's diffusivity sums its couplings to the others by the heat flux, and we gave that sum's delta function a Gaussian's standard deviation of 0.33 to 0.34 meV, which is four spacings of the lower half of the modes. The modes have Bose–Einstein statistics, and the structure is frozen at every temperature. Anharmonicity, the long free paths of sound waves, any electrons' heat and a film's interfaces are left out.", "known_error": "It usually reads low, and it failed its check on changes. For about 35 chalcogenide glasses and films at room temperature, it gave a median of about 0.75 of the measured value, and 0.6 to 1.15 for eight in ten. Most bulk selenides read about 0.7, as did Ge₂Sb₂Te₅, the best-measured film, while one laboratory's films and two Te-rich glasses mostly read high. It followed the changes among bulk Ge–Ga–Se glasses, but among like tellurides it did worse than assuming none. Other temperatures are unchecked, and many such glasses soften or crystallise below 600 K.", "numerical_tests": "In tests on about ten chalcogenide cells, another k-point moved the value at 300 K by up to 4%, and the recommended 500 eV by about 1% at most. Leaving out the Born charges' forces lowered it by 2 to 6%. VASP's force constants, with our own sum, gave 7% more in one cell. Twice the atoms moved GeSe₂'s by −1 ± 3%.", "cautions": ["Some of these results are doubtful; see the notes after them."], "at_300_k_w_per_m_k": 0.132, "its_standard_error_over_the_cells": 0.003, "by_cell_at_300_k_w_per_m_k": {"1": 0.13, "2": 0.128, "3": 0.142, "4": 0.131, "5": 0.121, "6": 0.141}, "thermal_diffusivity_at_300_k_mm2_per_s": 0.109, "by_temperature_w_per_m_k": {"100 K": 0.123, "150 K": 0.128, "200 K": 0.13, "250 K": 0.132, "300 K": 0.132, "400 K": 0.133, "500 K": 0.133, "600 K": 0.134}, "notes_on_the_results": {"cautions": ["In cells 1 and 4, some interpolated modes away from Γ are imaginary, and are left out."]}}, "minimum_thermal_conductivity": {"method": "Cahill and Pohl's formula, for comparison, with the speeds of sound from Voigt's averages of VASP's r²SCAN+rVV10 elastic constants. For those a learned potential proposed how the ions follow a strain.", "known_error": "It reads high. For about 35 chalcogenides, the value at 300 K was a median 1.3 times the measured one, and 1.1 to 2.1 for eight in ten. Such cells' Young's moduli average about 14% under the measured ones, so the speeds are probably a little low.", "longitudinal_and_transverse_speeds_km_per_s": [2.19, 1.19], "at_300_k_w_per_m_k": 0.25, "at_high_temperature_w_per_m_k": 0.25}, "thermodynamics": {"method": "Our harmonic sums over the same r²SCAN+rVV10 modes of our DFT code, at constant volume.", "known_error": "They weren't checked against measurements. They leave out anharmonicity, expansion, the glass transition and the configurational entropy.", "heat_capacity_j_per_g_k": {"100 K": 0.193, "150 K": 0.225, "200 K": 0.241, "250 K": 0.249, "300 K": 0.254, "400 K": 0.259, "500 K": 0.261, "600 K": 0.262}, "vibrational_entropy_at_300_k_j_per_k_and_mole_of_atoms": 43.7, "zero_point_energy_mev_per_atom": 24.5}, "vibrations": {"method": "Our sums over the same harmonic r²SCAN+rVV10 modes and Allen–Feldman diffusivities of our DFT code, with the cells pooled. A participation ratio is 1 where all atoms share a mode's energy equally.", "known_error": "They weren't checked against measurements. In four cells of various glasses, VASP's wavenumbers agreed within about 5 cm⁻¹ (root mean square). So small a cell describes the lowest band poorly, and overstates a localised mode's participation ratio.", "columns": ["per cent of the modes", "their mean diffusivity in mm²/s", "per cent of the conductivity at 300 K", "their mean participation ratio at Γ", "per cent of the infrared intensity at Γ, by the Born charges of cells 4, 5 and 6"], "by_wavenumber_per_cm": {"0 to 20": [3.4, 0.438, 14.1, 0.34, 0.4], "20 to 40": [9.9, 0.271, 25.7, 0.43, 1.9], "40 to 60": [12.3, 0.194, 22.8, 0.43, 2.8], "60 to 80": [12.9, 0.143, 17.6, 0.44, 4.0], "80 to 100": [10.8, 0.091, 9.4, 0.37, 4.5], "100 to 120": [6.4, 0.063, 3.8, 0.29, 3.9], "120 to 140": [3.9, 0.029, 1.0, 0.17, 4.2], "140 to 160": [4.2, 0.016, 0.6, 0.11, 2.9], "160 to 180": [5.8, 0.015, 0.8, 0.11, 4.3], "180 to 200": [4.4, 0.009, 0.4, 0.08, 5.5], "200 to 220": [3.7, 0.01, 0.3, 0.07, 8.8], "220 to 240": [4.8, 0.013, 0.6, 0.08, 13.0], "240 to 260": [5.4, 0.026, 1.2, 0.13, 19.8], "260 to 280": [4.6, 0.022, 0.9, 0.13, 11.2], "280 to 300": [5.0, 0.02, 0.8, 0.11, 8.6], "300 to 320": [2.4, 0.011, 0.2, 0.08, 4.1]}}, "dielectric_response": {"method": "Perturbation theory in r²SCAN+rVV10 by our DFT code, on one shifted k-point, with the ions' part from the harmonic modes at Γ. One soft mode can dominate that part in a cell, so these are medians over cells 4, 5 and 6.", "known_error": "These weren't checked against measurements, and defect levels in a quenched cell's gap can inflate them. In 99 chalcogenide cells the electronic constant was a median 6% above that of a method in VASP, and the static one 9%. In cells 4, 5 and 6, the program warned that the k-points may be too few for this response.", "electronic_dielectric_constant": 9.68, "static_dielectric_constant": 17.0, "mean_born_charges_e": {"Ge": 2.39, "Se": -1.5, "Te": -0.06}}, "run_times": ["r²SCAN+rVV10 relaxation, perturbation theory and Allen–Feldman sums in our DFT code, 3 runs (100 atoms): 1,625 to 2,742 s each on 16 vCPUs (AMD EPYC).", "r²SCAN+rVV10 relaxation, perturbation theory with a field and Allen–Feldman sums in our DFT code, 3 runs (100 atoms): 1,046 to 2,881 s each on 16 vCPUs (AMD EPYC)."]}